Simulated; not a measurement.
{"formula": "Sr5Ga6O14", "space_group": "P2_1/c", "property": "point defect", "of": {"defect": "Li on Sr's site", "site": ["Sr", "4e", 0.1593, 0.09, 0.469]}, "method": {"name": "DD-RSH-CAM supercell at one k-point, with the atoms held where r²SCAN left them after a search in PBEsol, and corrected for its size", "program": "VASP 6.6.1, with our DFT code for the band gap and the permittivities, and pydefect 0.10.1 for the correction", "known_error": "Four deep acceptors' levels were 0.4 to 1.2 eV deeper than measured."}, "notes": ["The remaining notes are on the crystal's structure and ground state.", "The measured crystal that matches it was made under high pressure, and may be only metastable at normal pressure.", "The gap in r²SCAN is typically 20 to 30% too narrow, by our tests."], "caution": "Some of these results are doubtful; see the notes after them.", "values": {"host_band_gap_eV": 6.63, "stable_charges": [1, 0, -1], "further_charges_may_be_stable": true, "transition_levels": [{"charges": "+1/0", "above_valence_band_eV": 1.6, "below_conduction_band_eV": 5.03}, {"charges": "0/-1", "above_valence_band_eV": 2.31, "below_conduction_band_eV": 4.32}]}, "structure": {"cell": {"a": 8.156, "b": 8.191, "c": 10.894, "beta": 92.33}, "sites": [["Sr", "2a", 0, 0, 0], ["Sr", "4e", 0.1593, 0.09, 0.469], ["Sr", "4e", 0.4083, 0.7477, 0.0026], ["Ga", "4e", 0.1043, 0.7287, 0.7394], ["Ga", "4e", 0.2688, 0.0862, 0.753], ["Ga", "4e", 0.3867, 0.0598, 0.2122], ["O", "4e", 0.1015, 0.1816, 0.8377], ["O", "4e", 0.1058, 0.7208, 0.9056], ["O", "4e", 0.1633, 0.5774, 0.1618], ["O", "4e", 0.228, 0.5819, 0.6515], ["O", "4e", 0.3369, 0.2381, 0.6387], ["O", "4e", 0.4133, 0.0586, 0.3771], ["O", "4e", 0.4243, 0.0104, 0.8654]], "relaxed_in": "r²SCAN", "starting_structure": "a measured one from the Crystallography Open Database"}, "ground_state": {"method": "r²SCAN", "program": "our DFT code", "energy_above_hull_meV_per_atom": 4, "magnetic_order": "none"}, "notes_on_the_results": {"notes": ["Charges from +1 to −1 were calculated, in a supercell of 100 atoms whose images lie 11.6 Å apart. There, at one mean-value k-point, away from Γ, VASP relaxed ten defect structures with PBEsol, and then, with r²SCAN, the best at each charge that the defect held. A relaxation stops, often at its first step in the second functional, once it is predicted to gain under 4 meV more in the first or 8 meV in the second, and that gain is counted. One that runs out of steps may have up to 50 meV left. The size correction (after Kumagai and Oba) uses a static permittivity of 8.2 to 12.2 by axis. Of three sites it is on the one that is lowest at a charge of −1, by 1.15 and 1.41 eV in PBEsol. Its other charges were started only there, and on another site its levels may differ.", "VASP then ran DD-RSH-CAM on three of the defect's structures and on the perfect cell, with the atoms held. Those are the states that were stable in r²SCAN or might become so, and the hybrid hasn't tested any other charge. The valence-band top is the perfect cell's highest level, moved by r²SCAN's step from its k-point to the true top, and the gap of 6.6 eV is DD-RSH-CAM's by our DFT code. DD-RSH-CAM's share of exact exchange falls from 100% at short range to 31% at long range, which is the inverse of the crystal's electronic permittivity, and is half way between at 0.4 Å.", "As the Fermi level rises through the gap, the defect's charge goes from +1 to 0, then −1. (+1/0) lies 1.60 eV above the valence-band top and 5.03 eV below the conduction-band bottom. (0/−1) lies 2.31 eV above the valence-band top and 4.32 eV below the conduction-band bottom.", "Counting from the valence-band top, the study from r²SCAN's energies, in HSE06's gap of 4.8 eV, has (0/−1) at 1.35 eV. That puts (0/−1) 3.41 eV below HSE06's conduction-band bottom. That study's energy at a charge of 0 isn't plain r²SCAN's, whose self-interaction tends to spread a carrier. The trapped hole's energy is taken from its orbital, as calculated in the same structure without that carrier.", "At a charge of −1, it has 3 O at 1.85 to 2.04 Å, where Sr had 6 O at 2.35 to 2.82 Å (of which 3 O are now 2.86 to 3.55 Å away), and lies 0.9 Å off the site. At a charge of 0, with one unpaired electron and 88% of the atoms' spin on one O, it has 4 O at 1.93 to 2.62 Å, where Sr had 6 O at 2.35 to 2.82 Å (of which 2 O are now 3.08 to 3.47 Å away), and lies 0.7 Å off the site. At a charge of +1, it has 5 O at 1.93 to 2.42 Å, where Sr had 6 O at 2.35 to 2.82 Å (of which 1 O is now 3.50 Å away), and lies 0.8 Å off the site, and one O atom has moved 1.5 Å off its site.", "At a charge of +1, DD-RSH-CAM leaves a force of 1.8 eV/Å, net of any in the perfect cell, on an atom, so that state might gain up to some tenths of an eV by relaxing. With self-interaction taken out, the study in r²SCAN traps a hole 1.35 eV from the valence-band top, at a charge of 0. Methods can differ by half an eV or more on such a carrier, even on one structure.", "Places off the site weren't searched at a charge of −1, and so small an ion may lie lower at one. This Li has no valence electron left to give once the defect's charge is −1, so at +1 the further holes are on the host's atoms, some of which may have formed a new bond. Only the nearest neighbours are listed, so longer bonds may be left out.", "No starting structure put a second hole into the first one's distortion, so a state with two may lie lower than any here, which would deepen its level or add one.", "In the study in r²SCAN, the last hole at a charge of +1 is bound hardly more deeply, if at all, than one that traps itself in the perfect crystal, which gains 0.95 eV with its self-interaction avoided. So it may belong or pass to the host, and that charge may not be stable. In our tests on nine oxides of Zn, Cd or main-group metals, DD-RSH-CAM's gap was always wider than the measured one, by 0.7 eV on average. So this gap may be too wide, and levels may lie nearer one edge or both than is given."]}, "run_times": {"this_property": ["Our DFT code, r²SCAN DFPT permittivity and Born charges with their ground state (50 atoms, 18 k-points, further k-points of its own for the field's response): 71 s on 16 vCPUs (AMD EPYC).", "Our DFT code, RPA@r²SCAN dielectric matrix at one q-point with its ground state (50 atoms, 1 k-point, 3,033 empty bands, 100 eV screening cutoff): 3.0 min on 16 vCPUs (AMD EPYC).", "Our DFT code, DD-RSH-CAM single point (50 atoms, 8 k-points): 4.2 min on 32 vCPUs (AMD EPYC).", "Our DFT code, DD-RSH-CAM's screened stand-in single point with band energies (50 atoms, 8 k-points, bands at 1 k-point): 3.2 min on 32 vCPUs (AMD EPYC).", "Our DFT code, r²SCAN single point (50 atoms, 18 k-points): 12 s on 16 vCPUs (AMD EPYC).", "Our DFT code, HSE06 single point with band energies (50 atoms, 8 k-points, bands at 1 k-point): 2.8 min on 32 vCPUs (AMD EPYC).", "Our DFT code, r²SCAN single point with band energies (50 atoms, 36 k-points, bands at 4 k-points): 19 s on 16 vCPUs (AMD EPYC).", "Our DFT code, r²SCAN DFPT Γ-point phonons, permittivity and Born charges with their ground state (50 atoms, 18 k-points, further k-points of its own for the field's response): 5.1 min on 16 vCPUs (AMD EPYC).", "pydefect, finite-size charge corrections, 21 runs: 2 to 5 s each on 4 vCPUs, summing to 56 s.", "Its runs, timed or not, include those on the perfect crystal, and the semilocal search for the defect's structures."]}}